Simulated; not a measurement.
{"subject": "A step of wet etching: the In–As bond of In(OH)₂(H₂O)–AsH₂, attacked in water by acetic acid, with 3 further water molecules", "context": "The cluster is a free molecule that stands for one site of InAs, with no lattice to hold it. A metal starts with at most four neighbours here, fewer than it has in many solids, and so may react far more easily than its film. Its levels include its uptake of water, which is taken to be fast, so they aren't like for like with a nonmetal's. It can take up only the case's own few waters, which it shares with any second metal, so it may still have too few. The etchant is met in etchants and developers with acetic acid. Clusters and etchants are crossed systematically, so this needn't be a workable etch, and one step's rate isn't a film's etch rate.", "cluster_smiles": "[OH][In:1]([OH])(<-[OH2])[AsH2:2]", "etchant_smiles": "[OH:3]C(C)=O", "numbered_atoms": "1 is the centre, 2 leaves it, and 3 or an atom like it attacks. Protons on N, O, S and halogens are free to move, so the names are of the starting forms.", "total_charge": 0, "method": {"search": "A learned potential (OrbMol-v2), with a correction for the solvent that we fitted to DFT, searched at random for the complexes, intermediates and saddles, with protons passing directly or by way of the other molecules. It kept only paths on which the named etchant breaks the named bond, though a water may bind the centre too, and which leave the cluster's other bonds whole. So an attack by another of the molecules, on another bond or on a capping group may be faster. Most of that search ran on a quicker network that we taught to copy the potential, which then refined the lowest. A second search tried more of the waters on each metal, and other ways of sharing them and their protons, at the minima and saddles of the likelier paths, and a third did so again at those that then seemed to decide the barrier. DFT converged those that seemed clearly lower, and ωB97M-V chose among them. B3LYP-D4 binds each of a metal's ligands about 10 kJ/mol more weakly than ωB97M-V. That, and its liking for H₃O⁺, were then allowed for in choosing those forms, the paths and the side wells. All structures are closed shells, so no path by way of radicals, or of the solid's own electrons and holes, was searched.", "structures_and_vibrations": "B3LYP-D4 in PySCF, in a C-PCM continuum of water with SMD's radii (but at least 2 Å for metals), then converged the lowest candidates, followed each saddle downhill to both its ends by relaxations in short steps, and gave the vibrations, by differences of its forces. Its basis is def2-SVP on H to F, and def2-TZVP on heavier atoms without the main groups' f functions, with diffuse functions on N, chalcogens and halogens. Every structure, vibration and energy here is from DFT or beyond. ", "energies": "Final energies are single points by PySCF, in the def2-TZVPD basis with density fitting, in SMD's continuum of water at 25 °C, with SMD18's radii for Br and I and at least 2 Å for each metal. Elements past Kr have def2's scalar-relativistic core potentials, and there is no other relativity, no spin–orbit coupling and no counterpoise correction. The second continuum is C-PCM, with 1.2 times the van der Waals radii (1.32 Å for H, and at least 2.4 Å for metals) and no surface tensions. The values in a vacuum are on the same structures. There most ions with two or more negative charges don't bind their last electrons, which only the basis holds in. CCSD(T) is a composite estimate of its basis limit in a vacuum, with ωB97M-V's solvation energy added: Hartree–Fock in quadruple zeta, MP2's correlation extrapolated from triple and quadruple zeta (both by PySCF), and Psi4's DLPNO-CCSD(T) less its local MP2 in triple zeta, with its normal cut-offs, but for a tight one on pairs and looser ones on triples. The bases are jun-cc-pV(n+d)Z for H, B to F and Al to Cl, cc-pwCVnZ for the d block, and aug-cc-pwCVnZ less its highest diffuse shell for the heavier p block, with core potentials from Cu on. The d block's outer cores and the heavier p block's d shells are correlated, and other cores are frozen. On 14 small reactions of ours, the local approximation was 0.014 eV (0.6% of their mean size) from canonical CCSD(T) on average, and at most 0.04 eV (3%), and bound every complex a little too weakly.", "charges_and_bond_orders": "Charges, Wiberg's bond orders (both in intrinsic atomic orbitals) and frontier levels are ωB97M-V's in SMD. Atoms are numbered by their lines in that point's own structure, and angles are in degrees.", "free_energies": "A free energy adds to each method's energy the zero-point and thermal terms of a rigid rotor and harmonic oscillator, with Grimme's free-rotor entropy for soft modes, at 1 mol/L. Each state is the lowest arrangement that was found for it, with no symmetry number or entropy of conformers, so values are for one bond. Changes of conformer and of hydrogen bonds, the moves of protons away from an intermediate's centre or within the reactants' and products' complexes, and a metal's uptake of water are all taken to be fast.", "barriers_and_rates": "The barrier is the largest rise in free energy along the path, from the separate reactants, their complex, or any intermediate that is reached before that rise's top. B3LYP-D4, with estimated thermal terms, judges which minima off the path are so reached. But where such a minimum seemed deep enough to raise the barrier, and its way in lay within about 30 kJ/mol of that top, ωB97M-V at 25 °C settles it for all methods. Every method's barrier is along the path that is lowest by ωB97M-V, which needn't be its own lowest. Rates are Eyring's, with no tunnelling or recrossing. The continuum is that of pure water at 25 °C at every temperature, which is a rough stand-in for a hot or concentrated bath, and its own entropy is counted in the energy. Bringing molecules together costs a gas's entropy here, so a barrier from the separate reactants probably grows too fast with temperature, by roughly 15 kJ/mol in 100 K, and these rates give no reliable activation energy."}, "known_errors": "These calculations missed their check against measurements, in every method. On 31 measured rates of molecules in water, ωB97M-V's barriers are 13 kJ/mol (17%) off on average, which is over a hundredfold in rate. It orders 49 of 53 clearly different pairs of molecules' rates rightly, but its differences are about as far off as the measured ones are large. Against 19 etch rates of Si, Ge and their compounds, each taken as one site's barrier, it's 27 kJ/mol (30%) off, and orders only 16 of 21 clear pairs rightly, so it doesn't predict selectivities. Its 22 activation energies are 30 kJ/mol (51%) too low on average. No molecule tested an oxidation, fluoride's attack on Si, or any bond of Si or Ge but Si–O, and nothing tested HfO₂, ZrO₂, a low-k film or any III–V compound but AlN. For metals, ωB97M-V's barriers are 15 kJ/mol (29%) too low on average for eight exchanges on dissolved Al and Ga. Against nine etch rates of metals' oxides they are 44 (54%) too low, and order only 8 of 14 clear pairs rightly. In our own tests, three new searches in place of the one, with an earlier and less thorough way of following them up, moved 102 barriers by 4 kJ/mol (6%) on average, 13 of them by over 10, and by at most 26. Converging and vibrating the structures again in a triple-zeta basis on every atom moved 21 smaller cases' barriers by 1.2 kJ/mol (1.4%) on average, and by at most 4. The forces leave out the grid's response. Adding it, on a finer grid, moved 34 structures' free energies by 0.3 kJ/mol on average (0.4% of a typical barrier), and by at most 3.", "separate_reactants": {"about": "The zero of every level is the cluster alone at 1 mol/L, and the etchant together with its waters at 1 mol/L, each in the continuum. Its metal has taken up no more water there, so the other levels include any that it then binds.", "cluster": {"centre": "In2", "centre's_charge": 1.33, "centre's_neighbours": [{"atoms": "In2–As5", "group": "AsH₂, which leaves", "length_ang": 2.59, "bond_order": 0.94, "charge": -0.16}, {"atoms": "In2–O1", "group": "OH", "length_ang": 2.078, "bond_order": 0.55, "charge": -1.02, "hydrogen_bonds_accepted": 0, "angle_from_the_leaving_atom": 128}, {"atoms": "In2–O3", "group": "OH₂", "length_ang": 2.346, "bond_order": 0.23, "charge": -0.73, "hydrogen_bonds_accepted": 0, "angle_from_the_leaving_atom": 106}, {"atoms": "In2–O4", "group": "OH", "length_ang": 2.08, "bond_order": 0.55, "charge": -1.02, "hydrogen_bonds_accepted": 0, "angle_from_the_leaving_atom": 128}], "highest_filled_eV": -8.872, "lowest_empty_eV": 0.272}, "etchant_with_its_waters": {"molecules": "C₂H₄O₂ + 3 H₂O", "highest_filled_eV": -10.681}}, "mechanism": "binding first: the metal takes a new group, beside its waters or in place of one, and the bond breaks afterwards", "lowest_path_found": [{"point": "the reactants' complex", "molecules": "AsInH₉O₄⁺ + C₂H₃O₂⁻ + 2 H₂O", "free_energy_at_25_C_kJ_per_mol": {"ωB97M-V": -23.0, "PBE0-D3(BJ)": -25.5, "r²SCAN-D4": -31.2, "LC-ωPBE-D3(BJ)": -22.3, "ωB97M-V in C-PCM": -30.0}, "energy_without_thermal_terms_by_ωB97M-V_kJ_per_mol": -87.1, "centre": "In2", "centre's_charge": 1.3, "centre's_neighbours": [{"atoms": "In2–As5", "group": "AsH₂, which leaves", "length_ang": 2.584, "bond_order": 0.96, "charge": -0.14}, {"atoms": "In2–O1", "group": "OH", "length_ang": 2.088, "bond_order": 0.52, "charge": -0.94, "hydrogen_bonds_accepted": 1, "angle_from_the_leaving_atom": 138}, {"atoms": "In2–O3", "group": "OH₂", "length_ang": 2.309, "bond_order": 0.27, "charge": -0.77, "hydrogen_bonds_accepted": 0, "angle_from_the_leaving_atom": 101}, {"atoms": "In2–O4", "group": "OH₂", "length_ang": 2.212, "bond_order": 0.33, "charge": -0.78, "hydrogen_bonds_accepted": 0, "angle_from_the_leaving_atom": 117}, {"atoms": "In2–O12", "group": "OH₂", "length_ang": 2.443, "bond_order": 0.2, "charge": -0.73, "hydrogen_bonds_accepted": 0, "angle_from_the_leaving_atom": 96}], "imaginary_modes_counted_as_real_per_cm": ["63i"]}, {"point": "saddle 1", "what": "Between the two ends of its descents, In2–O9 forms.", "unstable_mode_per_cm": "72i", "that_mode_mostly_changes": ["In2–O9"], "free_energy_at_25_C_kJ_per_mol": {"ωB97M-V": -11.8, "PBE0-D3(BJ)": -8.6, "r²SCAN-D4": -20.0, "LC-ωPBE-D3(BJ)": -7.4, "ωB97M-V in C-PCM": -20.7}, "energy_without_thermal_terms_by_ωB97M-V_kJ_per_mol": -81.0, "centre": "In2", "centre's_charge": 1.28, "centre's_neighbours": [{"atoms": "In2–As5", "group": "AsH₂, which leaves", "length_ang": 2.595, "bond_order": 0.94, "charge": -0.16}, {"atoms": "In2–O1", "group": "OH", "length_ang": 2.11, "bond_order": 0.5, "charge": -0.95, "hydrogen_bonds_accepted": 1, "angle_from_the_leaving_atom": 127}, {"atoms": "In2–O3", "group": "OH₂", "length_ang": 2.339, "bond_order": 0.26, "charge": -0.76, "hydrogen_bonds_accepted": 0, "angle_from_the_leaving_atom": 98}, {"atoms": "In2–O4", "group": "OH₂", "length_ang": 2.284, "bond_order": 0.27, "charge": -0.74, "hydrogen_bonds_accepted": 0, "angle_from_the_leaving_atom": 146}, {"atoms": "In2–O9", "group": "O(C)", "length_ang": 2.764, "bond_order": 0.12, "charge": -0.66, "hydrogen_bonds_accepted": 1, "angle_from_the_leaving_atom": 84}, {"atoms": "In2–O11", "group": "OH₂", "length_ang": 2.375, "bond_order": 0.23, "charge": -0.75, "hydrogen_bonds_accepted": 0, "angle_from_the_leaving_atom": 95}], "other_imaginary_modes_counted_as_real_per_cm": ["4i"]}, {"point": "intermediate 1", "what": "an intermediate with the bond whole, and a new group other than water on the metal", "molecules": "AsInC₂H₁₀O₅ + 3 H₂O", "free_energy_at_25_C_kJ_per_mol": {"ωB97M-V": -33.7, "PBE0-D3(BJ)": -35.7, "r²SCAN-D4": -43.4, "LC-ωPBE-D3(BJ)": -31.0, "ωB97M-V in C-PCM": -48.5}, "energy_without_thermal_terms_by_ωB97M-V_kJ_per_mol": -106.4, "centre": "In2", "centre's_charge": 1.28, "centre's_neighbours": [{"atoms": "In2–As5", "group": "AsH₂, which leaves", "length_ang": 2.587, "bond_order": 0.96, "charge": -0.15}, {"atoms": "In2–O1", "group": "OH₂", "length_ang": 2.227, "bond_order": 0.32, "charge": -0.77, "hydrogen_bonds_accepted": 0, "angle_from_the_leaving_atom": 119}, {"atoms": "In2–O3", "group": "OH₂", "length_ang": 2.401, "bond_order": 0.23, "charge": -0.76, "hydrogen_bonds_accepted": 0, "angle_from_the_leaving_atom": 97}, {"atoms": "In2–O4", "group": "OH", "length_ang": 2.114, "bond_order": 0.46, "charge": -0.89, "hydrogen_bonds_accepted": 2, "angle_from_the_leaving_atom": 134}, {"atoms": "In2–O6", "group": "O(C)", "length_ang": 2.277, "bond_order": 0.32, "charge": -0.67, "hydrogen_bonds_accepted": 0, "angle_from_the_leaving_atom": 102}]}, {"point": "saddle 2", "what": "Between the two ends of its descents, In2–O9 forms and H16 moves from O4 to As5.", "unstable_mode_per_cm": "918i", "that_mode_mostly_changes": ["O4–H16", "As5–H16"], "free_energy_at_25_C_kJ_per_mol": {"ωB97M-V": 62.2, "PBE0-D3(BJ)": 47.4, "r²SCAN-D4": 42.0, "LC-ωPBE-D3(BJ)": 43.6, "ωB97M-V in C-PCM": 65.4}, "energy_without_thermal_terms_by_ωB97M-V_kJ_per_mol": 13.6, "centre": "In2", "centre's_charge": 1.37, "centre's_neighbours": [{"atoms": "In2–As5", "group": "AsH₃, which leaves", "length_ang": 2.592, "bond_order": 0.76, "charge": 0.1}, {"atoms": "In2–O1", "group": "OH", "length_ang": 2.121, "bond_order": 0.45, "charge": -0.9, "hydrogen_bonds_accepted": 2, "angle_from_the_leaving_atom": 102}, {"atoms": "In2–O3", "group": "OH", "length_ang": 2.066, "bond_order": 0.59, "charge": -1.0, "hydrogen_bonds_accepted": 0, "angle_from_the_leaving_atom": 128}, {"atoms": "In2–O6", "group": "O(C)", "length_ang": 2.192, "bond_order": 0.35, "charge": -0.69, "hydrogen_bonds_accepted": 0, "angle_from_the_leaving_atom": 114}, {"atoms": "In2–O9", "group": "O(C)", "length_ang": 2.662, "bond_order": 0.15, "charge": -0.64, "hydrogen_bonds_accepted": 0, "angle_from_the_leaving_atom": 94}], "other_changing_bonds": [{"atoms": "O4–H16", "length_ang": 1.389, "bond_order": 0.28}, {"atoms": "As5–H16", "length_ang": 1.67, "bond_order": 0.66}]}, {"point": "intermediate 2", "what": "an intermediate with the bond whole, and a new group other than water on the metal", "molecules": "AsInC₂H₁₀O₅ + 3 H₂O", "free_energy_at_25_C_kJ_per_mol": {"ωB97M-V": 2.2, "PBE0-D3(BJ)": 10.6, "r²SCAN-D4": -5.7, "LC-ωPBE-D3(BJ)": -5.6, "ωB97M-V in C-PCM": 3.0}, "energy_without_thermal_terms_by_ωB97M-V_kJ_per_mol": -57.1, "centre": "In2", "centre's_charge": 1.42, "centre's_neighbours": [{"atoms": "In2–As5", "group": "AsH₃, which leaves", "length_ang": 2.76, "bond_order": 0.52, "charge": 0.3}, {"atoms": "In2–O1", "group": "OH", "length_ang": 2.103, "bond_order": 0.5, "charge": -0.96, "hydrogen_bonds_accepted": 1, "angle_from_the_leaving_atom": 97}, {"atoms": "In2–O3", "group": "OH", "length_ang": 2.099, "bond_order": 0.51, "charge": -0.95, "hydrogen_bonds_accepted": 1, "angle_from_the_leaving_atom": 98}, {"atoms": "In2–O4", "group": "OH₂", "length_ang": 2.295, "bond_order": 0.28, "charge": -0.76, "hydrogen_bonds_accepted": 0, "angle_from_the_leaving_atom": 170}, {"atoms": "In2–O6", "group": "O(C)", "length_ang": 2.338, "bond_order": 0.25, "charge": -0.64, "hydrogen_bonds_accepted": 0, "angle_from_the_leaving_atom": 89}, {"atoms": "In2–O9", "group": "O(C)", "length_ang": 2.327, "bond_order": 0.26, "charge": -0.64, "hydrogen_bonds_accepted": 1, "angle_from_the_leaving_atom": 89}], "imaginary_modes_counted_as_real_per_cm": ["33i"]}, {"point": "saddle 3", "what": "Between the two ends of its descents, In2–As5 breaks.", "unstable_mode_per_cm": "31i", "that_mode_mostly_changes": ["In2–As5"], "free_energy_at_25_C_kJ_per_mol": {"ωB97M-V": 10.1, "PBE0-D3(BJ)": 28.2, "r²SCAN-D4": 4.2, "LC-ωPBE-D3(BJ)": 10.6, "ωB97M-V in C-PCM": 4.2}, "energy_without_thermal_terms_by_ωB97M-V_kJ_per_mol": -47.8, "centre": "In2", "centre's_charge": 1.5, "centre's_neighbours": [{"atoms": "In2–As5", "group": "AsH₃, which leaves", "length_ang": 3.62, "bond_order": 0.13, "charge": 0.15}, {"atoms": "In2–O1", "group": "OH₂", "length_ang": 2.327, "bond_order": 0.25, "charge": -0.74, "hydrogen_bonds_accepted": 0, "angle_from_the_leaving_atom": 68}, {"atoms": "In2–O3", "group": "OH", "length_ang": 2.076, "bond_order": 0.53, "charge": -0.93, "hydrogen_bonds_accepted": 1, "angle_from_the_leaving_atom": 80}, {"atoms": "In2–O4", "group": "OH₂", "length_ang": 2.338, "bond_order": 0.24, "charge": -0.74, "hydrogen_bonds_accepted": 0, "angle_from_the_leaving_atom": 70}, {"atoms": "In2–O6", "group": "O(C)", "length_ang": 2.306, "bond_order": 0.27, "charge": -0.66, "hydrogen_bonds_accepted": 0, "angle_from_the_leaving_atom": 152}, {"atoms": "In2–O9", "group": "O(C)", "length_ang": 2.33, "bond_order": 0.26, "charge": -0.66, "hydrogen_bonds_accepted": 0, "angle_from_the_leaving_atom": 151}, {"atoms": "In2–O10", "group": "OH", "length_ang": 2.079, "bond_order": 0.53, "charge": -0.94, "hydrogen_bonds_accepted": 1, "angle_from_the_leaving_atom": 84}]}, {"point": "the products' complex", "molecules": "InC₂H₉O₆ + AsH₃ + 2 H₂O", "free_energy_at_25_C_kJ_per_mol": {"PBE0-D3(BJ)": 13.0, "r²SCAN-D4": -7.7, "LC-ωPBE-D3(BJ)": -3.8, "ωB97M-V in C-PCM": -9.5}, "energy_without_thermal_terms_by_ωB97M-V_kJ_per_mol": -56.6, "centre": "In2", "centre's_charge": 1.56, "centre's_neighbours": [{"atoms": "In2–As5", "group": "AsH₃, which leaves", "length_ang": 4.792, "bond_order": 0, "charge": 0.13}, {"atoms": "In2–O1", "group": "OH", "length_ang": 2.088, "bond_order": 0.51, "charge": -0.95, "hydrogen_bonds_accepted": 1}, {"atoms": "In2–O3", "group": "OH", "length_ang": 2.089, "bond_order": 0.51, "charge": -0.95, "hydrogen_bonds_accepted": 1}, {"atoms": "In2–O4", "group": "OH₂", "length_ang": 2.279, "bond_order": 0.28, "charge": -0.76, "hydrogen_bonds_accepted": 0}, {"atoms": "In2–O6", "group": "O(C)", "length_ang": 2.306, "bond_order": 0.28, "charge": -0.65, "hydrogen_bonds_accepted": 0}, {"atoms": "In2–O9", "group": "O(C)", "length_ang": 2.289, "bond_order": 0.28, "charge": -0.66, "hydrogen_bonds_accepted": 0}, {"atoms": "In2–O10", "group": "OH₂", "length_ang": 2.304, "bond_order": 0.26, "charge": -0.71, "hydrogen_bonds_accepted": 0}]}], "barrier": {"at_25_C_kJ_per_mol": {"ωB97M-V": 104.1, "PBE0-D3(BJ)": 93.8, "r²SCAN-D4": 93.1, "LC-ωPBE-D3(BJ)": 85.0, "ωB97M-V in C-PCM": 121.2}, "range_over_the_methods_kJ_per_mol": 36.2, "that_range_as_percent_of_ωB97M-V's_barrier": 35, "by_ωB97M-V_it_runs": "from intermediate 3, a side well that is reached more easily than that top, to saddle 2", "its_parts_by_ωB97M-V_kJ_per_mol": {"energy_in_a_vacuum": 152.8, "the_continuum": -33.1, "zero_point_energy": -16.2, "thermal_enthalpy": -1.0, "minus_T_times_entropy": 1.7}, "the_same_rise_by_the_structures'_B3LYP-D4_kJ_per_mol": 98.5}, "rates": [{"celsius": 25, "barrier_by_ωB97M-V_kJ_per_mol": 104.1, "log10_of_the_rate_per_second_with_1_mol_per_L_of_etchant": {"ωB97M-V": -5.5, "PBE0-D3(BJ)": -3.6, "r²SCAN-D4": -3.5, "LC-ωPBE-D3(BJ)": -2.1, "ωB97M-V in C-PCM": -8.4}}, {"celsius": 80, "barrier_by_ωB97M-V_kJ_per_mol": 104.4, "log10_of_the_rate_per_second_with_1_mol_per_L_of_etchant": {"ωB97M-V": -2.6, "PBE0-D3(BJ)": -1.1, "r²SCAN-D4": -0.9, "LC-ωPBE-D3(BJ)": 0.3, "ωB97M-V in C-PCM": -5.1}}], "other_minima": [{"point": "intermediate 3", "what": "an intermediate with the bond whole, and a new group other than water on the metal", "molecules": "AsInC₂H₈O₄ + 4 H₂O", "free_energy_at_25_C_kJ_per_mol": {"ωB97M-V": -42.0, "PBE0-D3(BJ)": -46.5, "r²SCAN-D4": -51.1, "LC-ωPBE-D3(BJ)": -41.4, "ωB97M-V in C-PCM": -55.8}, "energy_without_thermal_terms_by_ωB97M-V_kJ_per_mol": -106.0, "centre": "In2", "centre's_charge": 1.26, "centre's_neighbours": [{"atoms": "In2–As5", "group": "AsH₂, which leaves", "length_ang": 2.583, "bond_order": 0.97, "charge": -0.13}, {"atoms": "In2–O1", "group": "OH₂", "length_ang": 2.238, "bond_order": 0.31, "charge": -0.77, "hydrogen_bonds_accepted": 0, "angle_from_the_leaving_atom": 108}, {"atoms": "In2–O3", "group": "OH", "length_ang": 2.11, "bond_order": 0.46, "charge": -0.89, "hydrogen_bonds_accepted": 2, "angle_from_the_leaving_atom": 130}, {"atoms": "In2–O6", "group": "O(C)", "length_ang": 2.206, "bond_order": 0.34, "charge": -0.68, "hydrogen_bonds_accepted": 0, "angle_from_the_leaving_atom": 125}, {"atoms": "In2–O9", "group": "O(C)", "length_ang": 2.584, "bond_order": 0.17, "charge": -0.65, "hydrogen_bonds_accepted": 0, "angle_from_the_leaving_atom": 103}]}], "net_reaction": {"about": "That bond's reaction with the neutral reagent, between separate molecules in the continuum with no explicit water, each at 1 mol/L but for water, which is pure. Against eight measured equilibria, ωB97M-V's net reactions are 28 kJ/mol (109%) too favourable for the four in which HF replaces a borate's OH, and 6 (47%) off on average for the rest.", "smiles": "CC(=O)O + [OH][In]([OH])(<-[OH2])[AsH2] >> CC(=O)[O][In]([OH])([OH])<-[OH2] + [AsH3]", "free_energy_at_25_C_kJ_per_mol": {"ωB97M-V": 17.8, "PBE0-D3(BJ)": 24.4, "r²SCAN-D4": 15.8, "LC-ωPBE-D3(BJ)": 12.0, "CCSD(T)": 19.3, "ωB97M-V in C-PCM": 17.7}, "energy_without_thermal_terms_by_ωB97M-V_kJ_per_mol": 19.0}, "other_saddles_or_held_points": {"about": "These are the structures' own B3LYP-D4 energies, with no thermal terms, above the reactants' complex. None is on the paths above.", "list": [{"between": ["intermediate 3", "intermediate 1"], "is_a_saddle": true, "energy_kJ_per_mol": -6.7, "changing_bonds_ang": ["In–O 2.44", "In–O 2.30"]}, {"between": ["the products' complex", "an intermediate with the bond whole, and a new group other than water on the metal"], "is_a_saddle": true, "energy_kJ_per_mol": 63.4, "changing_bonds_ang": ["In–As 3.73"]}, {"between": ["intermediate 2", "an intermediate with the bond whole, and a new group other than water on the metal"], "is_a_saddle": true, "energy_kJ_per_mol": 76.1, "changing_bonds_ang": ["In–O 3.82"]}, {"between": ["intermediate 1", "an intermediate with the bond whole, and a new group other than water on the metal"], "is_a_saddle": true, "energy_kJ_per_mol": 89.1, "changing_bonds_ang": ["O–H 1.40", "As–H 1.66"]}, {"between": ["intermediate 3", "intermediate 2"], "is_a_saddle": true, "energy_kJ_per_mol": 95.3, "changing_bonds_ang": ["O–H 1.38", "As–H 1.68"]}]}, "starts_in_the_search": 8009, "series": ["In(OH)₂(H₂O) bound to an element of group V, in which what changes is the group that leaves", "M(OH)₂(H₂O)–AsH₂, in which what changes is the element M", "In(OH)₂(H₂O)–AsH₂ with each etchant"], "structures_ang": {"the separate cluster": ["O -0.539 2.284 -0.703", "In -0.107 0.570 0.389", "O -0.529 -0.839 -1.438", "O -1.982 0.349 1.265", "As 2.180 -0.184 1.342", "H 0.273 2.638 -1.095", "H -0.407 -1.780 -1.226", "H -1.444 -0.767 -1.762", "H -1.946 -0.334 1.951", "H 2.767 -0.292 -0.064", "H 1.734 -1.646 1.341"], "the reactants' complex": ["O -2.973 0.367 0.816", "In -1.590 0.258 -0.744", "O -0.803 -1.617 0.350", "O 0.214 1.279 0.026", "As -1.542 -0.546 -3.199", "O 2.315 0.062 -0.846", "C 2.528 -1.184 -0.740", "C 3.853 -1.707 -1.265", "O 1.720 -2.004 -0.216", "O 0.354 1.226 2.720", "O -1.626 -0.613 2.826", "O -2.326 2.535 -1.237", "H -3.387 1.242 0.861", "H -0.921 -1.483 1.316", "H 0.257 1.295 1.023", "H 1.038 0.764 -0.284", "H -1.061 0.821 -3.683", "H -0.115 -1.059 -3.020", "H -0.374 0.583 2.916", "H 4.660 -1.350 -0.604", "H 3.876 -2.804 -1.294", "H 4.049 -1.301 -2.268", "H 0.187 -1.714 0.177", "H 0.083 2.056 3.142", "H -2.157 -0.965 3.556", "H -2.264 -0.195 2.167", "H -2.168 3.157 -0.508", "H -1.826 2.898 -1.988"], "saddle 1": ["O 0.137 -3.104 -0.772", "In 0.130 -1.245 0.224", "O 1.946 -0.640 -1.120", "O -1.069 -0.418 -1.535", "As 1.199 -0.722 2.530", "O 2.096 1.855 -0.327", "C 0.988 2.189 0.179", "C 0.907 3.433 1.039", "O -0.074 1.505 0.027", "O -2.307 1.322 1.462", "O -2.106 -1.311 1.022", "O 0.076 -2.149 -3.258", "H -0.636 -3.629 -0.517", "H 1.726 -0.711 -2.063", "H -0.720 -0.865 -2.350", "H -0.761 0.509 -1.531", "H 2.505 -1.423 2.156", "H 0.622 -1.993 3.154", "H -1.479 1.529 0.946", "H 0.806 3.115 2.090", "H 1.804 4.056 0.940", "H 0.008 4.015 0.786", "H 2.054 0.346 -0.922", "H -3.024 1.775 0.992", "H -2.305 -0.352 1.227", "H -2.126 -1.766 1.880", "H -0.489 -2.655 -3.861", "H 0.092 -2.665 -2.398"], "intermediate 1": ["O -0.817 -1.849 0.065", "In -0.482 -0.046 -1.200", "O -2.568 0.572 -0.182", "O 0.291 1.438 0.092", "As -1.312 -0.054 -3.650", "O 1.632 -0.865 -1.400", "C 2.256 -1.720 -0.681", "C 3.744 -1.847 -0.923", "O 1.707 -2.427 0.204", "O 0.115 0.813 2.669", "O -2.026 -0.728 2.202", "O -1.728 3.178 0.145", "H -1.236 -1.604 0.930", "H -2.483 1.545 -0.030", "H 0.220 1.077 1.707", "H 1.197 1.665 -0.163", "H -1.933 1.333 -3.499", "H 0.010 0.515 -4.159", "H -1.278 -0.161 2.538", "H 3.953 -1.880 -2.002", "H 4.240 -0.949 -0.519", "H 4.157 -2.736 -0.429", "H -2.584 0.173 0.717", "H -0.038 1.642 3.147", "H -2.460 -1.119 2.974", "H 0.123 -2.171 0.246", "H -0.871 2.666 0.162", "H -1.828 3.541 1.038"], "saddle 2": ["O 0.416 1.362 1.005", "In -1.101 -0.092 0.713", "O -1.956 -0.133 2.594", "O 2.860 -0.805 -1.422", "As 0.203 -1.975 -0.502", "O -2.343 1.125 -0.623", "C -3.360 0.367 -0.865", "C -4.408 0.901 -1.807", "O -3.453 -0.763 -0.339", "O 2.266 0.170 2.507", "O 4.099 -1.074 0.944", "O 1.877 1.688 -1.188", "H 0.070 2.172 1.409", "H 1.294 1.616 -0.374", "H 4.929 -0.585 1.045", "H 1.684 -1.457 -1.075", "H -0.695 -2.544 -1.565", "H 0.316 -3.146 0.433", "H 1.561 0.634 1.967", "H -3.954 1.046 -2.800", "H -5.258 0.213 -1.887", "H -4.751 1.886 -1.457", "H -2.742 -0.700 2.579", "H 1.784 -0.459 3.064", "H 3.449 -0.613 1.541", "H 3.399 -0.903 -0.586", "H 1.279 1.929 -1.910", "H 2.537 0.141 -1.402"], "intermediate 2": ["O -1.471 0.080 -1.787", "In 0.370 -0.374 -0.879", "O 1.942 -0.066 -2.235", "O 0.532 1.845 -0.315", "As 0.183 -3.120 -1.089", "O 1.741 -0.663 0.993", "C 0.755 -0.663 1.787", "C 0.945 -0.772 3.271", "O -0.421 -0.541 1.303", "O -2.380 1.156 2.207", "O -2.157 2.259 -0.371", "O 2.018 2.563 -2.478", "H -2.042 -0.703 -1.789", "H 1.830 -0.640 -3.007", "H 1.002 2.306 -1.057", "H -0.399 2.194 -0.303", "H 0.616 -3.930 0.103", "H 0.968 -3.800 -2.178", "H -1.181 -3.708 -1.335", "H 0.191 -1.448 3.700", "H 0.785 0.227 3.709", "H 1.957 -1.114 3.519", "H -1.703 0.474 1.989", "H -3.186 0.656 2.405", "H -2.353 1.929 0.535", "H -2.070 1.431 -0.920", "H 1.495 2.862 -3.236", "H 2.034 1.561 -2.543"], "saddle 3": ["O -0.985 -0.645 -1.921", "In -0.243 0.026 0.180", "O 0.179 -1.977 0.525", "O 1.779 0.499 1.253", "As 2.499 -0.454 -2.134", "O -1.101 0.657 2.225", "C -2.292 0.355 1.892", "C -3.416 0.506 2.876", "O -2.505 -0.105 0.727", "O -0.257 1.969 -0.560", "O 0.080 -3.115 -1.855", "O 1.597 3.157 0.901", "H -0.671 -1.579 -2.074", "H 0.972 -2.056 1.076", "H 2.493 0.148 0.694", "H 0.954 -3.083 -2.274", "H 3.806 0.163 -2.620", "H 1.887 -0.496 -3.528", "H 3.029 -1.881 -2.221", "H -4.379 0.612 2.360", "H -3.235 1.359 3.543", "H -3.450 -0.408 3.493", "H -0.083 1.952 -1.513", "H 0.891 2.837 0.262", "H 2.289 3.549 0.347", "H 0.231 -2.800 -0.915", "H -1.954 -0.679 -1.956", "H 1.886 1.490 1.217"], "the products' complex": ["O 0.451 -0.293 2.822", "In -0.294 0.025 0.898", "O -2.356 0.355 0.953", "O 0.143 2.258 1.018", "As -0.383 -3.122 -2.716", "O 1.670 -0.187 -0.292", "C 1.078 0.058 -1.391", "C 1.833 0.031 -2.686", "O -0.173 0.290 -1.373", "O -0.575 -2.238 0.563", "O 1.476 2.091 3.373", "O -2.456 2.987 1.240", "H 1.065 -1.043 2.832", "H -2.757 -0.150 1.676", "H 0.620 2.408 1.876", "H -0.739 2.710 1.100", "H 0.929 -3.509 -3.382", "H -1.170 -4.261 -3.347", "H -0.761 -2.112 -3.788", "H 1.876 -1.018 -3.025", "H 1.320 0.622 -3.455", "H 2.863 0.384 -2.543", "H -0.539 -2.506 -0.386", "H 0.116 -2.762 1.001", "H 1.035 2.457 4.154", "H 1.146 1.147 3.297", "H -2.565 1.995 1.131", "H -2.853 3.381 0.449"], "intermediate 3": ["O 0.073 1.094 -1.582", "In 0.837 0.890 0.511", "O -0.892 -0.116 1.181", "O -0.569 -1.312 -2.557", "As 1.787 3.185 1.221", "O 2.027 -0.789 -0.284", "C 2.500 -1.296 0.800", "C 3.357 -2.528 0.684", "O 2.227 -0.780 1.910", "O -3.058 1.354 0.685", "O -1.075 -2.419 -0.138", "O -2.080 2.677 -1.464", "H -0.733 1.684 -1.614", "H -0.818 -0.290 2.132", "H -0.811 -1.787 -1.718", "H -1.379 -1.308 -3.090", "H 1.353 2.959 2.668", "H 0.470 3.870 0.860", "H -2.256 0.801 0.919", "H 3.849 -2.762 1.636", "H 2.713 -3.373 0.391", "H 4.105 -2.394 -0.111", "H -0.196 0.217 -1.981", "H -1.975 -2.759 -0.022", "H -1.038 -1.575 0.401", "H -3.197 1.935 1.449", "H -2.704 2.582 -2.199", "H -2.519 2.240 -0.686"]}, "run_times": ["search by a learned potential (OrbMol-v2) plus a model of solvation (28 atoms): 618 s on 32 vCPUs (AMD EPYC).", "convergence of saddles, with the descents to their ends, by B3LYP-D4 in C-PCM water, in PySCF, 11 runs (28 atoms): 817 to 1,781 s each on 8 vCPUs (AMD EPYC, Intel Xeon).", "relaxation of the lowest candidates by B3LYP-D4 in C-PCM water, in PySCF, 7 runs (28 atoms): 228 to 854 s each on 8 vCPUs (AMD EPYC, Intel Xeon).", "search by a learned potential (OrbMol-v2) plus a model of solvation, 6 runs (11 to 28 atoms): 110 to 2,184 s each on 16 vCPUs (AMD EPYC, Intel Xeon).", "vibrations by B3LYP-D4 in C-PCM water, in PySCF, 11 runs (28 atoms): 539 to 1,018 s each on 32 vCPUs (AMD EPYC, Intel Xeon).", "def2-TZVPD single points in PySCF, in four functionals in SMD water, and in ωB97M-V also in C-PCM and a vacuum, 14 runs (28 atoms): 620 to 955 s each on 8 vCPUs (AMD EPYC, Intel Xeon).", "relaxation of the lowest candidates by B3LYP-D4 in C-PCM water, in PySCF, 5 runs (4 to 17 atoms): 17 to 272 s each on 4 vCPUs (AMD EPYC).", "vibrations by B3LYP-D4 in C-PCM water, in PySCF, 3 runs (4 to 11 atoms): 12 to 252 s each on 4 vCPUs (AMD EPYC).", "vibrations by B3LYP-D4 in C-PCM water, in PySCF, 2 runs (15 to 17 atoms): 131 to 160 s each on 16 vCPUs (AMD EPYC).", "search by a learned potential (OrbMol-v2) plus a model of solvation, 2 runs (4 to 8 atoms): 15 to 22 s each on 4 vCPUs (AMD EPYC).", "def2-TZVPD single points in PySCF, in four functionals in SMD water, and in ωB97M-V also in C-PCM and a vacuum, 5 runs (4 to 17 atoms): 29 to 275 s each on 4 vCPUs (AMD EPYC)."]}